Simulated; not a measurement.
{"formula": "LaScO2Se", "space_group": "Cmcm", "property": "relaxed structure and formation energy", "method": {"name": "r²SCAN", "program": "dft", "known_error": "On oxides and halides in our tests, it missed measured formation enthalpies by 0.07 eV per atom and volumes by 1% on average. Its competing phases and elements may have used any of our builds. Put on one zero, their energies agreed within 0.13 meV per atom in nine of ten, but about one magnetic run in fifty ended in another state."}, "notes": ["A learned potential took the relaxation's first steps, and DFT finished it. No distortion of lower symmetry was looked for, except any that an order of spins or orbitals brings, so the crystal may be unstable against one.", "The hull is built from a list of measured and predicted phases of these elements, in the same method. Most of those were relaxed by a learned potential and then loosely by DFT, which in a few left the potential's cell as it was.", "In our tests the cohesive energies of 22 transition metals missed by 0.4 eV per atom on average, and a compound carries its elements' errors in proportion.", "Our list of phases has no other structure of this formula, so none was compared.", "The gap in r²SCAN is typically 20 to 30% too narrow, by our tests."], "caution": "Some of these results are doubtful; see the notes after them.", "structure": {"cell": {"a": 5.478, "b": 12.254, "c": 5.397}, "sites": [["La", "4c", 0, 0.1125, 0.25], ["Sc", "4c", 0, 0.4316, 0.25], ["O", "8e", 0.2643, 0, 0], ["Se", "4c", 0, 0.7502, 0.25]], "relaxed_in": "r²SCAN", "before_relaxation": {"source": "a calculated one from the Alexandria database", "space_group": "Cmcm", "cell": {"a": 5.492, "b": 12.294, "c": 5.42}, "sites": [["La", "4c", 0, 0.1121, 0.25], ["Sc", "4c", 0, 0.4308, 0.25], ["O", "8e", 0.2631, 0, 0], ["Se", "4c", 0, 0.7503, 0.25]]}}, "values": {"formation_energy_eV_per_atom": -3.272, "energy_above_hull_meV_per_atom": 95, "cohesive_energy_eV_per_atom": 6.51, "band_gap_eV": 2.63, "gap_is_direct": false, "least_direct_gap_eV": 2.7, "density_g_per_cm3": 5.41, "volume_Å3_per_atom": 18.11, "magnetic_order": "none", "dimensions_of_bonding": 3, "is_polar": false, "nearest_neighbours_Å": {"Sc–O": 2.05, "La–O": 2.41, "La–Se": 3.18}, "neighbours": {"La": "4 O at 2.41 Å and 4 Se (2 at 3.18 and 2 at 3.22 Å) [LaO₄Se₄ square antiprism]", "Sc": "4 O at 2.05 Å, 2 Sc at 3.18 Å, 4 Se (2 at 3.50 and 2 at 3.53 Å) and 2 La at 3.52 Å [1 more Se at 3.90 Å]", "O": "2 Sc at 2.05 Å (102° apart) and 2 La at 2.41 Å", "Se": "4 La (2 at 3.18 and 2 at 3.22 Å) and 4 Sc (2 at 3.50 and 2 at 3.53 Å)"}, "shortest_distances_of_other_pairs_Å": {"La–La": 3.86}, "lowest_mixture_of_other_formulas": [{"formula": "Sc2O3", "space_group": "Ia-3", "share_of_atoms": 0.5, "formation_energy_eV_per_atom": -3.857, "structure_is_from": "the Materials Project"}, {"formula": "La2OSe2", "space_group": "P2_1/c", "share_of_atoms": 0.5, "formation_energy_eV_per_atom": -2.876, "structure_is_from": "the Materials Project"}], "energy_above_that_mixture_meV_per_atom": 95}, "notes_on_the_results": {"notes": ["In a separate calculation of its elastic constants at 0 K, a strain lowered the structure's energy, so it came out mechanically unstable. These values are for it undistorted.", "Through its 4 O and 4 Se, La shares faces with 5 Sc, edges with 6 La and 2 Sc, and corners with 4 La and 4 Sc. Through its 4 O and 4 Se, Sc shares faces with 5 La, edges with 2 La and 6 Sc, and corners with 4 La and 4 Sc.", "The formation energy is relative to double hcp La, hcp Sc (ferromagnetic in r²SCAN, unlike the real metal; the moments lower that metal by about 40 meV per Sc atom), O₂ molecules and trigonal Se.", "No moments survive from a start with parallel spins.", "The band gap is indirect, from a point near k = (0.21, 0, 0.2) to a point near k = (0, 0.62, 0). The least direct gap lies at Γ. Here k is in the reciprocal axes of the conventional cell."]}, "run_times": {"relaxation_and_ground_state": ["The learned potential PET-MAD, first guess at the structure, which DFT may not use (10 atoms): 12 s on 4 vCPUs (AMD EPYC).", "r²SCAN single point, 2 runs (10 atoms): 14 s (75 k-points, spin-polarised) and 16 s (200 k-points) on 4 vCPUs.", "r²SCAN relaxation (10 atoms, 75 k-points, 6 steps): 19 s on 4 vCPUs (Intel Xeon).", "r²SCAN single point with band energies, 3 runs (10 atoms, 75 k-points): from 9 s (bands at 15 k-points) to 18 s (bands at 63 k-points) on 4 vCPUs, summing to 40 s.", "Together these used 6.7 vCPU-minutes."]}}